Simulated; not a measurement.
{"formula": "CsNa(NO3)2", "space_group": "C2/c", "property": "spin–orbit splittings at the band edges", "method": {"name": "r²SCAN with spin–orbit coupling", "program": "dft", "known_error": "In our tests on 11 semiconductors with no atom heavier than tellurium, r²SCAN's split-off energies were typically 5% under the measured ones (in Carrier and Wei, arXiv:cond-mat/0403409), while its gaps are usually too narrow, and its spin splittings have had only one test against measurement (Sakano et al., arXiv:1205.3005)."}, "notes": ["The bands, and so the gap, were made self-consistent with spin–orbit coupling, with no atom moved.", "The crystal has an inversion, which with time reversal keeps every level twofold, so no band's spins are split.", "Coordinates of k are in the reciprocal axes of the conventional cell.", "The remaining notes are on the crystal's structure and ground state.", "The gap in r²SCAN is typically 20 to 30% too narrow, by our tests."], "structure": {"cell": {"a": 9.213, "b": 10.303, "c": 7.381, "beta": 114.36}, "sites": [["Cs", "4e", 0, 0.1003, 0.25], ["Na", "4e", 0, 0.6456, 0.25], ["N", "8f", 0.209, 0.3901, 0.2357], ["O", "8f", 0.0831, 0.354, 0.0973], ["O", "8f", 0.1676, 0.1791, 0.7087], ["O", "8f", 0.2148, 0.4958, 0.3233]], "relaxed_in": "r²SCAN", "starting_structure": "a calculated one from the Alexandria database"}, "values": {"r²SCAN_gap_without_the_coupling_eV": 3.88, "r²SCAN_gap_with_the_coupling_eV": 3.88, "valence_top_at": "near k = (0.69, 0.01, 0.24)", "conduction_bottom_at": "near k = (0.69, 0.01, 0.24)", "valence_spin_splitting_meV": 0, "valence_spin_splitting_coefficient_α_eV_Å": 0, "conduction_spin_splitting_meV": 0, "conduction_spin_splitting_coefficient_α_eV_Å": 0}, "ground_state": {"method": "r²SCAN", "program": "dft", "energy_above_hull_meV_per_atom": 24, "magnetic_order": "none"}, "notes_on_the_results": {"notes": ["Without the coupling, neither edge is a threefold level that lies clear of the other bands, so no split-off energy is given."]}, "run_times": {"this_property": ["r²SCAN+SOC single point with band energies (20 atoms, 36 k-points, with a search for the band edges over many further k-points): 13 s on 16 vCPUs (Intel Xeon)."]}}